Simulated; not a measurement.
{"formula": "BaAg2Te2", "space_group": "I4/mmm", "property": "refractive index and optical absorption", "method": {"name": "r²SCAN+rVV10 by independent particles, moved to HSE06's gap, without excitons, local fields, phonons or spin–orbit coupling", "program": "dft", "known_error": "In our tests on 54 crystals with direct gaps over 1.2 eV, it missed the refractive index measured below the gap by 3% on average, while Abbe numbers were about a quarter too high, and absorption near the edge was often only half the measured."}, "notes": ["If p, d or f levels of Te form a band edge, spin–orbit coupling mixes them, which can brighten a weak or forbidden transition, though not one that parity forbids, and can shrink the spread between polarisations.", "The onsets share the error of HSE06's gap. In our tests on 80 compounds of Cu or Ag, HSE06 missed the measured gap by 0.35 eV on average, and was usually too narrow.", "The remaining notes are on the crystal's structure and ground state.", "r²SCAN+rVV10 puts Cu's and Ag's filled d levels too high, so such a compound's gap is typically 0.6 to 1.1 eV too narrow, and can close.", "With spin–orbit coupling a gap in r²SCAN+rVV10 is usually too narrow, so it needn't be nearer the real one than the gap without."], "caution": "Some of these results are doubtful; see the notes after them.", "values": {"refractive_index_at_long_wavelengths": 3.01, "electronic_permittivity": 9.06, "refractive_index_at_589_nm": 3.58, "refractive_index_at_589_nm_by_polarisation": {"across c": 3.18, "along c": 4.27}, "birefringence_at_long_wavelengths": 0.319, "birefringence_at_589_nm": 1.094, "abbe_number": null, "onset_of_direct_absorption_at_1_per_μm_eV": 1.55, "onset_above_band_gap_eV": 0.07, "onset_of_direct_absorption_at_10_per_μm_eV": 2.24, "direct_absorption_at_589_nm_per_μm": 6.3, "efficiency_of_an_ideal_solar_cell_0.5_μm_thick_by_direct_absorption_percent": 29.6}, "structure": {"cell": {"a": 4.38, "c": 15.012}, "sites": [["Ag", "4d", 0, 0.5, 0.25], ["Ba", "2a", 0, 0, 0], ["Te", "4e", 0, 0, 0.3756]], "relaxed_in": "r²SCAN+rVV10", "starting_structure": "a calculated one from the Alexandria database"}, "ground_state": {"method": "r²SCAN+rVV10", "program": "dft", "energy_above_hull_meV_per_atom": 29, "magnetic_order": "none"}, "notes_on_the_results": {"notes": ["Every transition is moved up by 0.33 eV, which makes the least direct gap 1.48 eV, as in HSE06. That is also its band gap.", "The transition across r²SCAN+rVV10's least direct gap, at Γ, is forbidden or nearly so: its Kane energy 2|p|²/m is under 0.01 eV. The first transition at that point whose mean Kane energy is 1 eV or more lies 0.06 eV higher.", "Some polarisation reaches 1 per μm at 1.54 eV, and at 1.73 eV all of them do, a spread of 0.19 eV. By axis, it is first reached at 1.54 eV across c and 1.73 eV along c.", "Up to 8 eV, the mean ε₂, smoothed by 0.1 eV, has peaks of 11 at 3.9 eV and 12 at 4.5 eV.", "Light of 589 nm lies above the direct gap, so the index there is the real part of a complex one, which we haven't tested and which can change fast with the wavelength. The mean index rises by 0.2895 from 656 to 486 nm, for an Abbe number of 8.9, which doesn't count, since the crystal absorbs at or near those wavelengths.", "Sunlight (AM1.5G) offers 29.6 mA/cm² above the band gap of 1.48 eV, of which a film 500 nm thick on a mirror, with no reflection at its front, absorbs 27.2. With only the radiative loss of a perfect absorber with that gap, a film's efficiency would be 29.6%.", "Spin–orbit coupling, which is left out, narrows the least direct gap by 0.22 eV, and may move the onsets by as much. The absorption at 589 nm could then be much stronger.", "The remaining notes are on the crystal's structure and ground state.", "The crystal lies 29 meV per atom above another structure of this formula, one from the Materials Project in space group Pnma."]}, "run_times": {"this_property": ["HSE06 single point with band energies (5 atoms, 147 k-points, bands at 7 k-points): 16 s on 16 vCPUs (AMD EPYC).", "r²SCAN+rVV10 single point with independent-particle optics (5 atoms, 147 k-points, 72 bands, k·p interpolation between the k-points): 26 s on 4 vCPUs (AMD EPYC).", "r²SCAN+rVV10 single point with independent-particle optics (5 atoms, 147 k-points, 1 k-point for the optics, 14 empty bands): 11 s on 4 vCPUs (AMD EPYC).", "Together these used 6.7 vCPU-minutes."]}}